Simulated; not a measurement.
{"formula": "Ba2MgSnSe5", "space_group": "Cmc2_1", "property": "Bader charges", "method": {"name": "r²SCAN+rVV10, with Bader's analysis of the density", "program": "our DFT code", "known_error": "In our tests on over 100 crystals, our DFT code's and VASP's mean charges of an element differed by 0.01 e in the median, and by about 0.3 e at most, in perchlorates, where our DFT code's match a calculation with all the electrons."}, "notes": ["Sites are numbered by element in the order of the structure's list, and are given only where an element's atoms differ by 0.05 e or more.", "A Bader charge is not an oxidation state: in a salt it's usually smaller, and in an alloy it also counts how the atoms share the space.", "Our own script averages the atoms' charges, and gives any maximum of the density on a bond between two like atoms of a non-metal or metalloid to those atoms.", "The values leave out spin–orbit coupling."], "caution": "The crystal's structure or ground state is in some doubt; see the notes after the results.", "values": {"mean_charges_e": {"Ba": 1.45, "Mg": 1.66, "Sn": 1.25, "Se": -1.16}, "charges_of_unlike_sites_e": {"Se1": -0.75, "Se2": -1.5, "Se3": -1.12, "Se4": -1.45, "Se5": -0.99}, "mean_basin_volumes_Å3": {"Ba": 26.8, "Mg": 6.8, "Sn": 20.7, "Se": 36.4}}, "structure": {"cell": {"a": 4.16, "b": 19.558, "c": 12.934}, "sites": [["Ba", "4a", 0, 0.13, 0], ["Ba", "4a", 0, 0.1279, 0.3715], ["Mg", "4a", 0, 0.225, 0.721], ["Sn", "4a", 0, 0.4369, 0.1313], ["Se", "4a", 0, 0.0371, 0.7471], ["Se", "4a", 0, 0.2938, 0.3481], ["Se", "4a", 0, 0.3143, 0.07], ["Se", "4a", 0, 0.3538, 0.688], ["Se", "4a", 0, 0.498, 0.9611]], "relaxed_in": "r²SCAN+rVV10", "starting_structure": "a calculated one from the Alexandria database"}, "ground_state": {"method": "r²SCAN+rVV10", "program": "our DFT code", "energy_above_hull_meV_per_atom": 49, "magnetic_order": "none"}, "notes_on_the_results": {"notes": ["The remaining notes are on the crystal's structure and ground state.", "In r²SCAN+rVV10, a gap as narrow as this crystal's is often half the real one, or less."]}, "run_times": {"this_property": ["Our DFT code, r²SCAN+rVV10 single point with Bader charges (18 atoms, 80 k-points): 31 s on 16 vCPUs (AMD EPYC)."]}}